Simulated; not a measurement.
{"formula": "Ti6ZnBi", "space_group": "Pm-3", "property": "surface energy and work function", "of": {"face": "(1 1 0)", "terminations": ["2 Ti, with 2 Ti at 0.92 Å and 2 Ti at 1.84 Å beneath it as cut", "ZnBi, with 2 Ti at 0.92 Å beneath it as cut"]}, "method": {"name": "r²SCAN on a slab", "program": "dft", "known_error": "In our r²SCAN tests on four faces of Fe and Ni, work functions were 0.25 to 1.0 eV too low, and Fe's mean surface energy matched measurement; other magnets' are untested."}, "notes": ["The surface stress is rough: in our test on one face of a metal, it went from 0.8 to 1.9 N/m with the mesh and the thickness.", "The moments are sizes, for each element's outermost atoms, however deep those lie. Each is within a sphere whose radius is about 0.4 of its atom's shortest bond, so a change in that bond at the face changes the value by that alone.", "The slab's two sides differ, so its energy and stress are their means, and any pair of numbers is in the order of the terminations.", "The slab is bare and stoichiometric. A learned potential (PET-OMat) chose its cut and starting positions, from which r²SCAN relaxed it, with its middle held. A reconstruction may have been missed, and no other thickness was tried.", "The values leave out spin–orbit coupling.", "The remaining notes are on the crystal's structure and ground state.", "r²SCAN can give a metal moments that are too large, or that the real one lacks, and can choose the wrong order."], "caution": "Some of these results are doubtful; see the notes after them.", "values": {"mean_surface_energy_J_per_m2": 1.66, "work_function_eV": [3.37, 4.15], "mean_tensile_surface_stress_averaged_over_directions_N_per_m": 1.6, "outer_atoms_move_out_from_slab_middle_A": [{"Ti": -0.06}, {"Zn": -0.41, "Bi": 0.18}], "moment_within_spheres_of_topmost_atoms_μB": [{"Ti": 1.31}, {"Ti": {"least": 0.72, "greatest": 1.04}}], "their_moment_within_spheres_in_the_crystal_μB": [{"Ti": 0.52}, {"Ti": 0.52}]}, "structure": {"cell": {"a": 5.194}, "sites": [["Ti", "6f", 0.2401, 0, 0.5], ["Zn", "1a", 0, 0, 0], ["Bi", "1b", 0.5, 0.5, 0.5]], "relaxed_in": "r²SCAN", "starting_structure": "a calculated one from the Open Quantum Materials Database", "slab": {"atoms": 48, "thickness_A": 11.0, "surface_cell": {"a": 7.35, "b": 10.39, "gamma": 89.8}}}, "ground_state": {"method": "r²SCAN", "program": "dft", "energy_above_hull_meV_per_atom": 41, "magnetic_order": "antiferromagnetic", "kind_of_order_is_decided_in_this_method": false}, "notes_on_the_results": {"notes": ["Those differ slightly, which adds to the error of any difference between the runs, and can by itself fail a check.", "The slab was started in the crystal's magnetic order, and no other was tried, but the spins of some Ti atoms near a face turned over.", "The cut breaks 26.2 Ti–Ti (2.49 to 3.21 Å), 15.7 Ti–Bi (2.91 to 2.95 Å) and 15.7 Ti–Zn (2.87 to 2.90 Å) bonds per nm², for the two new faces together.", "Another cut of this face, which the learned potential puts about as low or lower, wasn't calculated to the end or failed a check.", "The remaining notes are on the crystal's structure and ground state.", "The magnetic order is undecided, since the lowest states are too close to rank with confidence.", "In its magnetic order, a distortion strains the crystal by up to 0.2% and shifts atoms by up to 0.03 Å, which is averaged out in the structure that is given."]}, "run_times": {"this_property": ["The learned potential PET-OMat, first guess at the structure, which DFT may not use (16 atoms): 10 s on 4 vCPUs (AMD EPYC).", "The learned potential PET-OMat, screening and relaxations of candidate slabs, 3 runs (at most 96 atoms): from 42 s (1 face) to 2.3 min (7 faces) on 16 vCPUs (AMD EPYC), summing to 4.9 min.", "r²SCAN relaxation in a fixed cell, 5 runs (spin-polarised, cell with vacuum): from 3.0 min (32 atoms, 25 k-points, 5 steps) to 21 min (64 atoms, 15 k-points, 5 steps) on 16 vCPUs (Intel Xeon), summing to 50 min.", "r²SCAN single point, 10 runs (spin-polarised): from 2.8 min (16 atoms, 832 k-points) to 35 min (64 atoms, 40 k-points, cell with vacuum) on 16 vCPUs, summing to 84 min.", "r²SCAN relaxation in a fixed cell, with its SCF unconverged (48 atoms, 20 k-points, spin-polarised, cell with vacuum): 69 min on 16 vCPUs (Intel Xeon).", "r²SCAN relaxation in a fixed cell, unfinished (48 atoms, 20 k-points, spin-polarised, cell with vacuum): 10 h on 32 vCPUs (Intel Xeon).", "r²SCAN relaxation in a fixed cell (48 atoms, 20 k-points, spin-polarised, cell with vacuum, 6 steps): 58 min on 16 vCPUs (Intel Xeon).", "Together these used 391 vCPU-hours.", "These runs were for 7 cuts of its faces together."]}}